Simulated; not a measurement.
{"formula": "MnTi2SbO8", "space_group": "Cmmm", "property": "orbital make-up of the electronic states", "method": {"name": "r²SCAN+U (U = 1.7 eV on Mn and 1.4 eV on Ti), with Löwdin's projections of the states", "program": "our DFT code", "known_error": "In our tests on eleven compounds of Cr to Ni, VASP's U, which acts on other orbitals than our DFT code's, gave the d states 1 to 9 points more of the valence edge, in one made the lowest empty state another band's, and moved the d states' centre up by up to 0.4 eV and the anion's p down by up to 0.6 in the five where those were compared, while another choice of orbitals often changes a share by 10 to 60% of itself."}, "notes": ["Our DFT code projects the states on free atoms' orbitals, made orthogonal by Löwdin's method, and our own script averages over energy, so counts and shares are approximate.", "A shell's centre is the mean energy of the middle 80% of its filled states, over all its element's atoms, and its marks are the means around their 10% and 90% points. Its count includes its share of the bonds, so a formally empty shell has one too.", "What a shell has below the lowest energy that is counted, as in the 2s bands of N, O and F, is left out, so its count can be short.", "Energies are from the valence-band top, and states are counted down to −12 eV, or −17 for Sb 5s. A shell may have gaps between its marks, so its centre is a mean and needn't be a level. Weight in a distant band can pull a mark far out, and the centre too.", "The U lowers the filled states of the shell that it acts on and raises the empty ones, so these figures depend on its size.", "The shares of the highest filled and the lowest empty state are means over any states that are degenerate with them. Those within 0.3 eV can differ, since a flatter band nearby can outweigh that state.", "The rest of the states lies in shells that aren't named, such as most elements' outer s, or in no orbital, as between the atoms. Most metals' empty p shells aren't projected on, so their neighbours' counts and shares take in part of that weight.", "These states are calculated without spin–orbit coupling, which would split Sb 5p.", "The remaining notes are on the crystal's structure and ground state.", "In our tests on oxides, the gap in r²SCAN with a U missed measured ones by 0.5 eV on average, and was about as often too wide as too narrow.", "r²SCAN+U can choose the wrong magnetic order, or give one to a crystal that really has none."], "caution": "The crystal's structure or ground state is in some doubt; see the notes after the results.", "structure": {"cell": {"a": 6.547, "b": 6.652, "c": 5.97}, "sites": [["Mn", "2a", 0, 0, 0], ["Ti", "4l", 0, 0.5, 0.2388], ["Sb", "2d", 0, 0, 0.5], ["O", "4i", 0, 0.3161, 0], ["O", "4j", 0, 0.3038, 0.5], ["O", "8o", 0.1946, 0, 0.2475]], "relaxed_in": "r²SCAN+U (U = 1.7 eV on Mn and 1.4 eV on Ti)", "starting_structure": "a calculated one from the Alexandria database"}, "values": {"filled_shells": {"Mn 3d": {"electrons_per_atom": 4.8, "centre_eV": -3.91, "lower_mark_eV": -6.1, "upper_mark_eV": -0.9}, "Ti 3d": {"electrons_per_atom": 1.9, "centre_eV": -4.17, "lower_mark_eV": -6.2, "upper_mark_eV": -2.2}, "Sb 5s": {"electrons_per_atom": 0.7, "centre_eV": -9.12, "lower_mark_eV": -9.4, "upper_mark_eV": -7.1}, "Sb 5p": {"electrons_per_atom": 1.0, "centre_eV": -5.88, "lower_mark_eV": -6.8, "upper_mark_eV": -3.6}, "O 2p": {"electrons_per_atom": 5.0, "centre_eV": -3.6, "lower_mark_eV": -6.1, "upper_mark_eV": -1.7}}, "shares_within_0.3_eV_of_the_valence_band_top_percent": {"Mn 3d": 42, "O 2p": 41, "Ti 3d": 10, "the rest": 6}, "shares_within_0.3_eV_of_the_conduction_band_bottom_percent": {"Mn 3d": 48, "O 2p": 29, "Ti 3d": 15, "Sb 5p": 1, "the rest": 6}, "shares_of_the_highest_filled_state_percent": {"O 2p": 45, "Mn 3d": 40, "Ti 3d": 10, "the rest": 5}, "shares_of_the_lowest_empty_state_percent": {"Mn 3d": 50, "O 2p": 23, "Ti 3d": 18, "Sb 5p": 2, "Sb 5s": 1, "the rest": 7}}, "ground_state": {"method": "r²SCAN+U", "program": "our DFT code", "energy_above_hull_meV_per_atom": 7, "magnetic_order": "antiferromagnetic"}, "notes_on_the_results": {"notes": ["The remaining notes are on the crystal's structure and ground state.", "The electrons with a U may settle in several states, and this is the lowest that a search found in this cell."]}, "run_times": {"this_property": ["Our DFT code, r²SCAN+U single point with density of states (24 atoms, 96 k-points, 768-point k-mesh for the density of states, spin-polarised): 69 s on 16 vCPUs (AMD EPYC)."]}}